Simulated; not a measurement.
{"formula": "Zr5Sb", "space_group": "Cmmm", "property": "electric field gradients and quadrupole couplings", "method": {"name": "r²SCAN", "program": "dft", "known_error": "In our tests on 74 crystals, 83 quadrupole couplings of various elements lay typically 10% from the measured ones, and within 25% four times in five, though small ones can be far off."}, "notes": ["The gradients are for atoms at rest. Vzz is the tensor's principal value of largest size. A coupling is the size of eQVzz/h, for the isotope's tabulated quadrupole moment Q (Stone, IAEA, INDC(NDS)-0833, 2021). A site's number counts its element's sites in the structure's order.", "Spin–orbit coupling is left out, which can move the gradients at and beside Sb. In our tests it moved some heavy elements' by next to nothing, and Bi's in Bi₂Se₃ by over half."], "caution": "Some of these results are doubtful; see the notes after them.", "values": {"sites": {"Zr1": {"Vzz_1e21_V_per_m2": -15.4, "asymmetry": 0.03, "isotope": "91Zr", "quadrupole_coupling_size_MHz": 65.4, "highest_NQR_line_MHz": 19.6}, "Zr2": {"Vzz_1e21_V_per_m2": 3.26, "asymmetry": 0.45, "isotope": "91Zr", "quadrupole_coupling_size_MHz": 13.9, "highest_NQR_line_MHz": 4.01}, "Zr3": {"Vzz_1e21_V_per_m2": 4.19, "asymmetry": 0.74, "isotope": "91Zr", "quadrupole_coupling_size_MHz": 17.8, "highest_NQR_line_MHz": 4.92}, "Sb": {"Vzz_1e21_V_per_m2": -1.04, "asymmetry": 0.53, "Vzz_axis": "along a", "isotope": "121Sb", "quadrupole_coupling_size_MHz": 13.7, "highest_NQR_line_MHz": 3.9}}}, "structure": {"cell": {"a": 4.384, "b": 14.3, "c": 4.337}, "sites": [["Zr", "2a", 0, 0, 0], ["Zr", "4i", 0, 0.3318, 0], ["Zr", "4j", 0, 0.1674, 0.5], ["Sb", "2c", 0.5, 0, 0.5]], "relaxed_in": "r²SCAN", "starting_structure": "a calculated one from the Alexandria database"}, "ground_state": {"method": "r²SCAN", "program": "dft", "energy_above_hull_meV_per_atom": 90, "magnetic_order": "none"}, "notes_on_the_results": {"notes": ["By Löwdin's projections, Sb's p orbital along the axis of Vzz holds 1.26 electrons, and the two across it 1.26 each on average. These counts move charge from anions to cations, so they compare only between sites with like neighbours, and to about 0.03 electron. In our tests an imbalance of under 0.2 electron followed the gradient poorly.", "At Zr1, Zr2 and Zr3, a coarser mesh of k-points may change the gradient by up to a quarter, or by 0.04 × 10²¹ V/m² where it is small."]}, "run_times": {"this_property": ["r²SCAN single point with electric field gradients (6 atoms, 2,940 k-points): 22 s on 16 vCPUs (Intel Xeon).", "r²SCAN single point with electric field gradients (6 atoms, 1,350 k-points): 35 s on 4 vCPUs (Intel Xeon).", "r²SCAN single point (6 atoms, 672 k-points): 35 s on 4 vCPUs (Intel Xeon).", "Together these used 11 vCPU-minutes."]}}